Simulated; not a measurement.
{"formula": "Sr2ScAlO5", "space_group": "Ima2", "property": "second-order optical susceptibility", "method": {"name": "r²SCAN perturbation theory to third order, for the electrons at low frequency with the ions held", "program": "The DFT code, with our own scripts for the figures over directions", "known_error": "In our tests on 17 crystals with gaps over 1.5 eV in r²SCAN, a main entry was typically 15% from the one measured with infrared light and at worst 3 times it, in NaNO₂, and small entries were far rougher."}, "notes": ["The response has local fields but no excitons, and keeps r²SCAN's own gap, which is about 3.9 eV on its k-mesh, though a mesh can miss the band edges.", "d is half of χ⁽²⁾, in Voigt's notation with x, y and z along a, b and c. Symmetry, and Kleinman's at low frequency, gives the entries that aren't listed, and all change sign in the inverted crystal.", "A powder's d is Kurtz and Perry's root mean square over orientations, which ignores phase matching. The largest d is a size, without its sign.", "Miller's ratio is the powder's d over the cube of the mean linear susceptibility.", "The remaining notes are on the crystal's structure and ground state.", "The gap in r²SCAN is typically 20 to 30% too narrow, by our tests."], "structure": {"cell": {"a": 14.793, "b": 5.899, "c": 5.667}, "sites": [["Sr", "8c", 0.1147, 0.0177, 0], ["Sc", "4a", 0, 0, 0.4964], ["Al", "4b", 0.25, 0.5741, 0.0169], ["O", "4b", 0.25, 0.6981, 0.3066], ["O", "8c", 0.0132, 0.7478, 0.248], ["O", "8c", 0.1475, 0.0692, 0.4848]], "relaxed_in": "r²SCAN", "starting_structure": "a guess, made by putting other elements into another crystal's structure, and relaxing or resizing it with learned potentials"}, "values": {"powder_d_pm_per_V": 0.39, "largest_d_with_pump_and_harmonic_polarised_alike_pm_per_V": 0.6, "light_polarised_for_that_d": "along c", "d_pm_per_V": {"d33": 0.6, "d32": -0.4, "d31": -0.37}, "refractive_indices_for_light_polarised": {"along a": 1.823, "along b": 1.905, "along c": 1.886}, "miller_ratio_pm_per_V": 0.025}, "ground_state": {"method": "r²SCAN", "program": "dft", "energy_above_hull_meV_per_atom": 0, "magnetic_order": "none"}, "run_times": {"this_property": ["r²SCAN DFPT Raman tensors and χ⁽²⁾ with their ground state (18 atoms, 3×3×3 k-mesh, 4×4×4 k-mesh for the density and further k-points of its own for the field's response): 1.8 min on 16 vCPUs (AMD EPYC)."]}}